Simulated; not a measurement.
{"formula": "Ca3Ta2O8", "space_group": "I4_1/a", "property": "shifts of the vibrations at Γ with pressure", "method": {"name": "harmonic modes at Γ, from force constants by perturbation theory in r²SCAN, in cells with 2% less and more volume, with the shape and atoms relaxed", "program": "The DFT code, with our own scripts for the modes and their slopes", "known_error": "In our tests on 14 insulators without moments, half of 62 measured slopes, all under 10 cm⁻¹ per GPa, were met within 0.4, and nine in ten within 1.1."}, "notes": ["A Grüneisen parameter is −d ln ν/d ln V, and a slope is that times the frequency over the bulk modulus, both at zero pressure and 0 K.", "In our tests, two codes' Grüneisen parameters differed by up to 0.15 for lines above 170 cm⁻¹, and mostly by up to 0.4 for those from 90 to 150, and none under 90 was compared. For a line near 90 cm⁻¹ that pressure softens fast, they were −5.9 and −4.4.", "Polar modes are taken at their transverse frequencies.", "The values leave out spin–orbit coupling.", "The remaining notes are on the crystal's structure and ground state.", "In a wide-gap oxide of Ti, V, Nb, Ta, Mo or W, the gap in r²SCAN is typically 0 to 15% below the measured edge of absorption, by our tests."], "caution": "The crystal's structure or ground state is in some doubt; see the notes after the results.", "values": {"highest_mode_slope_cm-1_per_GPa": 5.3, "highest_mode_gruneisen_parameter": 0.81, "least_gruneisen_parameter_of_modes_from_50_cm-1": -0.9, "modes": [{"frequency_cm-1": 77, "symmetry": "Au", "allowed_in": "infrared", "gruneisen_parameter": -0.9, "slope_cm-1_per_GPa": -0.5, "kinetic_energy_and_motion": "Ta 57%, O 24%, Ca 19%"}, {"frequency_cm-1": 87, "symmetry": "Bu", "allowed_in": "neither Raman nor infrared", "gruneisen_parameter": 2.6, "slope_cm-1_per_GPa": 1.7, "kinetic_energy_and_motion": "Ta 79%, O 15%"}, {"frequency_cm-1": 90, "symmetry": "Eu", "allowed_in": "infrared", "gruneisen_parameter": 0.8, "slope_cm-1_per_GPa": 0.6, "kinetic_energy_and_motion": "Ta 71%"}, {"frequency_cm-1": 95, "symmetry": "Bu", "allowed_in": "neither Raman nor infrared", "gruneisen_parameter": 0.5, "slope_cm-1_per_GPa": 0.4, "kinetic_energy_and_motion": "Ta 71%, Ca 16%"}, {"frequency_cm-1": 97, "symmetry": "Eg", "allowed_in": "Raman", "gruneisen_parameter": 1.8, "slope_cm-1_per_GPa": 1.4, "kinetic_energy_and_motion": "Ta 78%"}, {"frequency_cm-1": 100, "symmetry": "Bg", "allowed_in": "Raman", "gruneisen_parameter": 1.5, "slope_cm-1_per_GPa": 1.1, "kinetic_energy_and_motion": "Ta 65%, Ca 27%"}, {"frequency_cm-1": 108, "symmetry": "Ag", "allowed_in": "Raman", "gruneisen_parameter": 1.4, "slope_cm-1_per_GPa": 1.1, "kinetic_energy_and_motion": "Ta 78%"}, {"frequency_cm-1": 112, "symmetry": "Eu", "allowed_in": "infrared", "gruneisen_parameter": 0.9, "slope_cm-1_per_GPa": 0.8, "kinetic_energy_and_motion": "Ta 46%, Ca 40%"}, {"frequency_cm-1": 113, "symmetry": "Bg", "allowed_in": "Raman", "gruneisen_parameter": 2.3, "slope_cm-1_per_GPa": 2.0, "kinetic_energy_and_motion": "Ta 65%, Ca 25%"}, {"frequency_cm-1": 115, "symmetry": "Au", "allowed_in": "infrared", "gruneisen_parameter": 0.9, "slope_cm-1_per_GPa": 0.8, "kinetic_energy_and_motion": "Ta 54%, O 28%, Ca 18%"}, {"frequency_cm-1": 117, "symmetry": "Eg", "allowed_in": "Raman", "gruneisen_parameter": 1.0, "slope_cm-1_per_GPa": 0.9, "kinetic_energy_and_motion": "Ta 56%, Ca 28%, O 16%"}, {"frequency_cm-1": 127, "symmetry": "Ag", "allowed_in": "Raman", "gruneisen_parameter": 1.5, "slope_cm-1_per_GPa": 1.5, "kinetic_energy_and_motion": "Ta 74%"}, {"frequency_cm-1": 133, "symmetry": "Ag", "allowed_in": "Raman", "gruneisen_parameter": 2.2, "slope_cm-1_per_GPa": 2.2, "kinetic_energy_and_motion": "Ta 44%, Ca 43%"}, {"frequency_cm-1": 134, "symmetry": "Bu", "allowed_in": "neither Raman nor infrared", "gruneisen_parameter": 1.0, "slope_cm-1_per_GPa": 1.0, "kinetic_energy_and_motion": "Ca 47%, Ta 33%, O 21%"}, {"frequency_cm-1": 140, "symmetry": "Eg", "allowed_in": "Raman", "gruneisen_parameter": 3.8, "slope_cm-1_per_GPa": 4.1, "kinetic_energy_and_motion": "Ca 48%, O 28%, Ta 24%"}, {"frequency_cm-1": 141, "symmetry": "Bg", "allowed_in": "Raman", "gruneisen_parameter": 0.9, "slope_cm-1_per_GPa": 1.0, "kinetic_energy_and_motion": "Ta 41%, Ca 40%, O 19%"}, {"frequency_cm-1": 144, "symmetry": "Bg", "allowed_in": "Raman", "gruneisen_parameter": 3.7, "slope_cm-1_per_GPa": 4.1, "kinetic_energy_and_motion": "Ca 43%, O 37%, Ta 20%"}, {"frequency_cm-1": 145, "symmetry": "Au", "allowed_in": "infrared", "gruneisen_parameter": 3.8, "slope_cm-1_per_GPa": 4.2, "kinetic_energy_and_motion": "Ca 63%, O 24%"}, {"frequency_cm-1": 148, "symmetry": "Eu", "allowed_in": "infrared", "gruneisen_parameter": 1.6, "slope_cm-1_per_GPa": 1.8, "kinetic_energy_and_motion": "Ca 59%, O 21%, Ta 20%"}, {"frequency_cm-1": 153, "symmetry": "Au", "allowed_in": "infrared", "gruneisen_parameter": 3.2, "slope_cm-1_per_GPa": 3.8, "kinetic_energy_and_motion": "Ca 66%, O 29%"}, {"frequency_cm-1": 154, "symmetry": "Eg", "allowed_in": "Raman", "gruneisen_parameter": 3.1, "slope_cm-1_per_GPa": 3.6, "kinetic_energy_and_motion": "Ca 72%, O 23%"}, {"frequency_cm-1": 162, "symmetry": "Bu", "allowed_in": "neither Raman nor infrared", "gruneisen_parameter": 4.0, "slope_cm-1_per_GPa": 5.0, "kinetic_energy_and_motion": "Ca 65%, O 19%, Ta 16%"}, {"frequency_cm-1": 163, "symmetry": "Eu", "allowed_in": "infrared", "gruneisen_parameter": 3.6, "slope_cm-1_per_GPa": 4.5, "kinetic_energy_and_motion": "Ca 75%, O 17%"}, {"frequency_cm-1": 164, "symmetry": "Bg", "allowed_in": "Raman", "gruneisen_parameter": 3.0, "slope_cm-1_per_GPa": 3.8, "kinetic_energy_and_motion": "Ca 80%"}, {"frequency_cm-1": 167, "symmetry": "Ag", "allowed_in": "Raman", "gruneisen_parameter": 1.1, "slope_cm-1_per_GPa": 1.3, "kinetic_energy_and_motion": "Ca 47%, O 44%"}, {"frequency_cm-1": 175, "symmetry": "Eu", "allowed_in": "infrared", "gruneisen_parameter": 2.64, "slope_cm-1_per_GPa": 3.6, "kinetic_energy_and_motion": "O 65%, Ca 26%"}, {"frequency_cm-1": 178, "symmetry": "Eg", "allowed_in": "Raman", "gruneisen_parameter": 2.21, "slope_cm-1_per_GPa": 3.0, "kinetic_energy_and_motion": "Ca 52%, O 29%, Ta 20%"}, {"frequency_cm-1": 179, "symmetry": "Au", "allowed_in": "infrared", "gruneisen_parameter": 1.85, "slope_cm-1_per_GPa": 2.5, "kinetic_energy_and_motion": "O 41%, Ca 33%, Ta 26%"}, {"frequency_cm-1": 185, "symmetry": "Ag", "allowed_in": "Raman", "gruneisen_parameter": 2.96, "slope_cm-1_per_GPa": 4.2, "kinetic_energy_and_motion": "O 40%, Ta 30%, Ca 30%"}, {"frequency_cm-1": 185, "symmetry": "Bu", "allowed_in": "neither Raman nor infrared", "gruneisen_parameter": 2.1, "slope_cm-1_per_GPa": 3.0, "kinetic_energy_and_motion": "O 94%"}, {"frequency_cm-1": 187, "symmetry": "Eg", "allowed_in": "Raman", "gruneisen_parameter": 1.63, "slope_cm-1_per_GPa": 2.4, "kinetic_energy_and_motion": "Ta 46%, Ca 33%, O 21%"}, {"frequency_cm-1": 190, "symmetry": "Au", "allowed_in": "infrared", "gruneisen_parameter": 2.09, "slope_cm-1_per_GPa": 3.0, "kinetic_energy_and_motion": "Ca 65%, O 23%"}, {"frequency_cm-1": 197, "symmetry": "Bg", "allowed_in": "Raman", "gruneisen_parameter": 2.6, "slope_cm-1_per_GPa": 3.9, "kinetic_energy_and_motion": "Ca 42%, Ta 31%, O 28%"}, {"frequency_cm-1": 200, "symmetry": "Eu", "allowed_in": "infrared", "gruneisen_parameter": 2.04, "slope_cm-1_per_GPa": 3.1, "kinetic_energy_and_motion": "Ca 58%, O 34%"}, {"frequency_cm-1": 204, "symmetry": "Ag", "allowed_in": "Raman", "gruneisen_parameter": 2.16, "slope_cm-1_per_GPa": 3.4, "kinetic_energy_and_motion": "O 73%, Ca 18%"}, {"frequency_cm-1": 208, "symmetry": "Bu", "allowed_in": "neither Raman nor infrared", "gruneisen_parameter": 2.19, "slope_cm-1_per_GPa": 3.5, "kinetic_energy_and_motion": "Ca 54%, Ta 37%"}, {"frequency_cm-1": 210, "symmetry": "Au", "allowed_in": "infrared", "gruneisen_parameter": 1.42, "slope_cm-1_per_GPa": 2.3, "kinetic_energy_and_motion": "Ca 50%, O 41%"}, {"frequency_cm-1": 216, "symmetry": "Bg", "allowed_in": "Raman", "gruneisen_parameter": 2.23, "slope_cm-1_per_GPa": 3.7, "kinetic_energy_and_motion": "O 53%, Ca 41%"}, {"frequency_cm-1": 218, "symmetry": "Ag", "allowed_in": "Raman", "gruneisen_parameter": 1.39, "slope_cm-1_per_GPa": 2.3, "kinetic_energy_and_motion": "O 69%, Ca 22%"}, {"frequency_cm-1": 219, "symmetry": "Eu", "allowed_in": "infrared", "gruneisen_parameter": 2.37, "slope_cm-1_per_GPa": 4.0, "kinetic_energy_and_motion": "O 56%, Ca 39%"}, {"frequency_cm-1": 220, "symmetry": "Eg", "allowed_in": "Raman", "gruneisen_parameter": 1.45, "slope_cm-1_per_GPa": 2.5, "kinetic_energy_and_motion": "O 45%, Ca 42%"}, {"frequency_cm-1": 230, "symmetry": "Eg", "allowed_in": "Raman", "gruneisen_parameter": 1.07, "slope_cm-1_per_GPa": 1.9, "kinetic_energy_and_motion": "O 56%, Ca 35%"}, {"frequency_cm-1": 233, "symmetry": "Au", "allowed_in": "infrared", "gruneisen_parameter": 1.83, "slope_cm-1_per_GPa": 3.3, "kinetic_energy_and_motion": "Ca 47%, O 42%"}, {"frequency_cm-1": 233, "symmetry": "Bg", "allowed_in": "Raman", "gruneisen_parameter": 1.88, "slope_cm-1_per_GPa": 3.4, "kinetic_energy_and_motion": "Ca 46%, O 45%"}, {"frequency_cm-1": 243, "symmetry": "Ag", "allowed_in": "Raman", "gruneisen_parameter": 1.95, "slope_cm-1_per_GPa": 3.6, "kinetic_energy_and_motion": "Ca 61%, O 37%"}, {"frequency_cm-1": 243, "symmetry": "Bu", "allowed_in": "neither Raman nor infrared", "gruneisen_parameter": 1.15, "slope_cm-1_per_GPa": 2.1, "kinetic_energy_and_motion": "O 81%"}, {"frequency_cm-1": 259, "symmetry": "Eu", "allowed_in": "infrared", "gruneisen_parameter": 1.61, "slope_cm-1_per_GPa": 3.2, "kinetic_energy_and_motion": "O 44%, Ca 42%"}, {"frequency_cm-1": 260, "symmetry": "Eg", "allowed_in": "Raman", "gruneisen_parameter": 1.68, "slope_cm-1_per_GPa": 3.4, "kinetic_energy_and_motion": "Ca 53%, O 44%"}, {"frequency_cm-1": 267, "symmetry": "Eu", "allowed_in": "infrared", "gruneisen_parameter": 0.83, "slope_cm-1_per_GPa": 1.7, "kinetic_energy_and_motion": "O 69%, Ca 23%"}, {"frequency_cm-1": 278, "symmetry": "Eg", "allowed_in": "Raman", "gruneisen_parameter": 1.13, "slope_cm-1_per_GPa": 2.4, "kinetic_energy_and_motion": "O 63%, Ca 27%"}, {"frequency_cm-1": 278, "symmetry": "Bg", "allowed_in": "Raman", "gruneisen_parameter": 1.02, "slope_cm-1_per_GPa": 2.2, "kinetic_energy_and_motion": "O 60%, Ca 28%"}, {"frequency_cm-1": 280, "symmetry": "Au", "allowed_in": "infrared", "gruneisen_parameter": 1.22, "slope_cm-1_per_GPa": 2.6, "kinetic_energy_and_motion": "O 72%, Ca 24%"}, {"frequency_cm-1": 308, "symmetry": "Au", "allowed_in": "infrared", "gruneisen_parameter": 1.08, "slope_cm-1_per_GPa": 2.5, "kinetic_energy_and_motion": "O 64%, Ca 27%"}, {"frequency_cm-1": 308, "symmetry": "Bu", "allowed_in": "neither Raman nor infrared", "gruneisen_parameter": 1.17, "slope_cm-1_per_GPa": 2.8, "kinetic_energy_and_motion": "O 47%, Ca 46%"}, {"frequency_cm-1": 311, "symmetry": "Bu", "allowed_in": "neither Raman nor infrared", "gruneisen_parameter": 0.64, "slope_cm-1_per_GPa": 1.5, "kinetic_energy_and_motion": "O 82%"}, {"frequency_cm-1": 313, "symmetry": "Eg", "allowed_in": "Raman", "gruneisen_parameter": 0.79, "slope_cm-1_per_GPa": 1.9, "kinetic_energy_and_motion": "O 68%, Ca 26%"}, {"frequency_cm-1": 314, "symmetry": "Ag", "allowed_in": "Raman", "gruneisen_parameter": 1.09, "slope_cm-1_per_GPa": 2.6, "kinetic_energy_and_motion": "O 83%"}, {"frequency_cm-1": 316, "symmetry": "Eu", "allowed_in": "infrared", "gruneisen_parameter": 1.03, "slope_cm-1_per_GPa": 2.5, "kinetic_energy_and_motion": "O 79%"}, {"frequency_cm-1": 322, "symmetry": "Bg", "allowed_in": "Raman", "gruneisen_parameter": 0.75, "slope_cm-1_per_GPa": 1.9, "kinetic_energy_and_motion": "O 79%"}, {"frequency_cm-1": 323, "symmetry": "Bu", "allowed_in": "neither Raman nor infrared", "gruneisen_parameter": 1.19, "slope_cm-1_per_GPa": 3.0, "kinetic_energy_and_motion": "O 90%"}, {"frequency_cm-1": 326, "symmetry": "Eu", "allowed_in": "infrared", "gruneisen_parameter": 1.24, "slope_cm-1_per_GPa": 3.1, "kinetic_energy_and_motion": "O 58%, Ca 33%"}, {"frequency_cm-1": 328, "symmetry": "Bg", "allowed_in": "Raman", "gruneisen_parameter": 0.77, "slope_cm-1_per_GPa": 1.9, "kinetic_energy_and_motion": "O 57%, Ca 34%"}, {"frequency_cm-1": 341, "symmetry": "Eg", "allowed_in": "Raman", "gruneisen_parameter": 1.3, "slope_cm-1_per_GPa": 3.4, "kinetic_energy_and_motion": "O 74%, Ca 21%"}, {"frequency_cm-1": 341, "symmetry": "Bu", "allowed_in": "neither Raman nor infrared", "gruneisen_parameter": 1.14, "slope_cm-1_per_GPa": 3.0, "kinetic_energy_and_motion": "O 76%, Ca 22%"}, {"frequency_cm-1": 344, "symmetry": "Au", "allowed_in": "infrared", "gruneisen_parameter": 0.78, "slope_cm-1_per_GPa": 2.1, "kinetic_energy_and_motion": "O 69%, Ca 24%"}, {"frequency_cm-1": 345, "symmetry": "Bg", "allowed_in": "Raman", "gruneisen_parameter": 1.08, "slope_cm-1_per_GPa": 2.9, "kinetic_energy_and_motion": "O 80%, Ca 19%"}, {"frequency_cm-1": 345, "symmetry": "Ag", "allowed_in": "Raman", "gruneisen_parameter": 1.05, "slope_cm-1_per_GPa": 2.8, "kinetic_energy_and_motion": "O 68%, Ca 27%"}, {"frequency_cm-1": 358, "symmetry": "Eg", "allowed_in": "Raman", "gruneisen_parameter": 1.11, "slope_cm-1_per_GPa": 3.0, "kinetic_energy_and_motion": "O 73%, Ca 22%"}, {"frequency_cm-1": 370, "symmetry": "Au", "allowed_in": "infrared", "gruneisen_parameter": 0.8, "slope_cm-1_per_GPa": 2.3, "kinetic_energy_and_motion": "O 78%, Ca 15%"}, {"frequency_cm-1": 371, "symmetry": "Eu", "allowed_in": "infrared", "gruneisen_parameter": 0.64, "slope_cm-1_per_GPa": 1.8, "kinetic_energy_and_motion": "O 76%, Ca 15%"}, {"frequency_cm-1": 371, "symmetry": "Bg", "allowed_in": "Raman", "gruneisen_parameter": 1.15, "slope_cm-1_per_GPa": 3.3, "kinetic_energy_and_motion": "O 62%, Ca 35%"}, {"frequency_cm-1": 386, "symmetry": "Ag", "allowed_in": "Raman", "gruneisen_parameter": 0.76, "slope_cm-1_per_GPa": 2.2, "kinetic_energy_and_motion": "O 82%"}, {"frequency_cm-1": 402, "symmetry": "Eg", "allowed_in": "Raman", "gruneisen_parameter": 0.82, "slope_cm-1_per_GPa": 2.5, "kinetic_energy_and_motion": "O 88%"}, {"frequency_cm-1": 405, "symmetry": "Eu", "allowed_in": "infrared", "gruneisen_parameter": 0.98, "slope_cm-1_per_GPa": 3.0, "kinetic_energy_and_motion": "O 75%, Ca 16%"}, {"frequency_cm-1": 406, "symmetry": "Bu", "allowed_in": "neither Raman nor infrared", "gruneisen_parameter": 1.33, "slope_cm-1_per_GPa": 4.2, "kinetic_energy_and_motion": "O 91%"}, {"frequency_cm-1": 407, "symmetry": "Ag", "allowed_in": "Raman", "gruneisen_parameter": 1.54, "slope_cm-1_per_GPa": 4.8, "kinetic_energy_and_motion": "O 93%; stretches Ta–O"}, {"frequency_cm-1": 413, "symmetry": "Bg", "allowed_in": "Raman", "gruneisen_parameter": 0.72, "slope_cm-1_per_GPa": 2.3, "kinetic_energy_and_motion": "O 77%, Ca 17%"}, {"frequency_cm-1": 432, "symmetry": "Au", "allowed_in": "infrared", "gruneisen_parameter": 1.08, "slope_cm-1_per_GPa": 3.6, "kinetic_energy_and_motion": "O 94%"}, {"frequency_cm-1": 436, "symmetry": "Eu", "allowed_in": "infrared", "gruneisen_parameter": 1.16, "slope_cm-1_per_GPa": 3.9, "kinetic_energy_and_motion": "O 87%"}, {"frequency_cm-1": 438, "symmetry": "Bg", "allowed_in": "Raman", "gruneisen_parameter": 0.75, "slope_cm-1_per_GPa": 2.5, "kinetic_energy_and_motion": "O 90%"}, {"frequency_cm-1": 443, "symmetry": "Ag", "allowed_in": "Raman", "gruneisen_parameter": 0.93, "slope_cm-1_per_GPa": 3.2, "kinetic_energy_and_motion": "O 96%"}, {"frequency_cm-1": 451, "symmetry": "Au", "allowed_in": "infrared", "gruneisen_parameter": 1.0, "slope_cm-1_per_GPa": 3.5, "kinetic_energy_and_motion": "O 85%"}, {"frequency_cm-1": 454, "symmetry": "Eu", "allowed_in": "infrared", "gruneisen_parameter": 1.23, "slope_cm-1_per_GPa": 4.3, "kinetic_energy_and_motion": "O 89%; stretches Ta–O"}, {"frequency_cm-1": 457, "symmetry": "Bu", "allowed_in": "neither Raman nor infrared", "gruneisen_parameter": 0.91, "slope_cm-1_per_GPa": 3.2, "kinetic_energy_and_motion": "O 98%"}, {"frequency_cm-1": 459, "symmetry": "Ag", "allowed_in": "Raman", "gruneisen_parameter": 0.85, "slope_cm-1_per_GPa": 3.0, "kinetic_energy_and_motion": "O 94%"}, {"frequency_cm-1": 462, "symmetry": "Bg", "allowed_in": "Raman", "gruneisen_parameter": 1.18, "slope_cm-1_per_GPa": 4.2, "kinetic_energy_and_motion": "O 95%; stretches Ta–O"}, {"frequency_cm-1": 462, "symmetry": "Eg", "allowed_in": "Raman", "gruneisen_parameter": 1.14, "slope_cm-1_per_GPa": 4.0, "kinetic_energy_and_motion": "O 93%; stretches Ta–O"}, {"frequency_cm-1": 475, "symmetry": "Eg", "allowed_in": "Raman", "gruneisen_parameter": 0.93, "slope_cm-1_per_GPa": 3.4, "kinetic_energy_and_motion": "O 86%"}, {"frequency_cm-1": 479, "symmetry": "Au", "allowed_in": "infrared", "gruneisen_parameter": 1.36, "slope_cm-1_per_GPa": 5.0, "kinetic_energy_and_motion": "O 86%"}, {"frequency_cm-1": 493, "symmetry": "Bu", "allowed_in": "neither Raman nor infrared", "gruneisen_parameter": 0.9, "slope_cm-1_per_GPa": 3.4, "kinetic_energy_and_motion": "O 78%, Ca 17%"}, {"frequency_cm-1": 528, "symmetry": "Au", "allowed_in": "infrared", "gruneisen_parameter": 1.23, "slope_cm-1_per_GPa": 5.0, "kinetic_energy_and_motion": "O 95%; stretches Ta–O"}, {"frequency_cm-1": 545, "symmetry": "Eu", "allowed_in": "infrared", "gruneisen_parameter": 1.0, "slope_cm-1_per_GPa": 4.2, "kinetic_energy_and_motion": "O 91%; stretches Ta–O"}, {"frequency_cm-1": 597, "symmetry": "Ag", "allowed_in": "Raman", "gruneisen_parameter": 1.33, "slope_cm-1_per_GPa": 6.1, "kinetic_energy_and_motion": "O 97%; stretches Ta–O"}, {"frequency_cm-1": 600, "symmetry": "Bu", "allowed_in": "neither Raman nor infrared", "gruneisen_parameter": 0.83, "slope_cm-1_per_GPa": 3.8, "kinetic_energy_and_motion": "O 97%; stretches Ta–O"}, {"frequency_cm-1": 603, "symmetry": "Eg", "allowed_in": "Raman", "gruneisen_parameter": 1.07, "slope_cm-1_per_GPa": 5.0, "kinetic_energy_and_motion": "O 95%; stretches Ta–O"}, {"frequency_cm-1": 607, "symmetry": "Bg", "allowed_in": "Raman", "gruneisen_parameter": 1.18, "slope_cm-1_per_GPa": 5.5, "kinetic_energy_and_motion": "O 97%; stretches Ta–O"}, {"frequency_cm-1": 611, "symmetry": "Au", "allowed_in": "infrared", "gruneisen_parameter": 1.08, "slope_cm-1_per_GPa": 5.1, "kinetic_energy_and_motion": "O 93%; stretches Ta–O"}, {"frequency_cm-1": 616, "symmetry": "Bg", "allowed_in": "Raman", "gruneisen_parameter": 0.94, "slope_cm-1_per_GPa": 4.4, "kinetic_energy_and_motion": "O 96%; stretches Ta–O"}, {"frequency_cm-1": 626, "symmetry": "Bu", "allowed_in": "neither Raman nor infrared", "gruneisen_parameter": 1.05, "slope_cm-1_per_GPa": 5.0, "kinetic_energy_and_motion": "O 97%; stretches Ta–O"}, {"frequency_cm-1": 627, "symmetry": "Eu", "allowed_in": "infrared", "gruneisen_parameter": 1.23, "slope_cm-1_per_GPa": 5.9, "kinetic_energy_and_motion": "O 97%; stretches Ta–O"}, {"frequency_cm-1": 631, "symmetry": "Eg", "allowed_in": "Raman", "gruneisen_parameter": 1.07, "slope_cm-1_per_GPa": 5.2, "kinetic_energy_and_motion": "O 96%; stretches Ta–O"}, {"frequency_cm-1": 642, "symmetry": "Ag", "allowed_in": "Raman", "gruneisen_parameter": 1.02, "slope_cm-1_per_GPa": 5.0, "kinetic_energy_and_motion": "O 96%; stretches Ta–O"}, {"frequency_cm-1": 657, "symmetry": "Ag", "allowed_in": "Raman", "gruneisen_parameter": 0.71, "slope_cm-1_per_GPa": 3.6, "kinetic_energy_and_motion": "O 97%; stretches Ta–O"}, {"frequency_cm-1": 658, "symmetry": "Au", "allowed_in": "infrared", "gruneisen_parameter": 0.98, "slope_cm-1_per_GPa": 5.0, "kinetic_energy_and_motion": "O 96%; stretches Ta–O"}, {"frequency_cm-1": 670, "symmetry": "Eu", "allowed_in": "infrared", "gruneisen_parameter": 0.9, "slope_cm-1_per_GPa": 4.7, "kinetic_energy_and_motion": "O 94%; stretches Ta–O"}, {"frequency_cm-1": 672, "symmetry": "Bu", "allowed_in": "neither Raman nor infrared", "gruneisen_parameter": 0.96, "slope_cm-1_per_GPa": 5.0, "kinetic_energy_and_motion": "O 93%; stretches Ta–O"}, {"frequency_cm-1": 710, "symmetry": "Eg", "allowed_in": "Raman", "gruneisen_parameter": 0.83, "slope_cm-1_per_GPa": 4.5, "kinetic_energy_and_motion": "O 93%; stretches Ta–O"}, {"frequency_cm-1": 712, "symmetry": "Bg", "allowed_in": "Raman", "gruneisen_parameter": 0.84, "slope_cm-1_per_GPa": 4.6, "kinetic_energy_and_motion": "O 95%; stretches Ta–O"}, {"frequency_cm-1": 803, "symmetry": "Eu", "allowed_in": "infrared", "gruneisen_parameter": 0.78, "slope_cm-1_per_GPa": 4.8, "kinetic_energy_and_motion": "O 99%; stretches Ta–O"}, {"frequency_cm-1": 804, "symmetry": "Ag", "allowed_in": "Raman", "gruneisen_parameter": 0.69, "slope_cm-1_per_GPa": 4.2, "kinetic_energy_and_motion": "O 96%; stretches Ta–O"}, {"frequency_cm-1": 806, "symmetry": "Au", "allowed_in": "infrared", "gruneisen_parameter": 0.71, "slope_cm-1_per_GPa": 4.4, "kinetic_energy_and_motion": "O 96%; stretches Ta–O"}, {"frequency_cm-1": 823, "symmetry": "Bu", "allowed_in": "neither Raman nor infrared", "gruneisen_parameter": 0.83, "slope_cm-1_per_GPa": 5.3, "kinetic_energy_and_motion": "O 99%; stretches Ta–O"}, {"frequency_cm-1": 831, "symmetry": "Eg", "allowed_in": "Raman", "gruneisen_parameter": 0.74, "slope_cm-1_per_GPa": 4.7, "kinetic_energy_and_motion": "O 96%; stretches Ta–O"}, {"frequency_cm-1": 840, "symmetry": "Bg", "allowed_in": "Raman", "gruneisen_parameter": 0.81, "slope_cm-1_per_GPa": 5.3, "kinetic_energy_and_motion": "O 98%; stretches Ta–O"}], "bulk_modulus_GPa": 130, "percent_change_of_axes_for_1_percent_of_volume": {"a": 0.34, "c": 0.32}}, "structure": {"origin_choice": 2, "cell": {"a": 11.668, "c": 10.036}, "sites": [["Ca", "4a", 0, 0.25, 0.125], ["Ca", "4b", 0, 0.25, 0.625], ["Ca", "16f", 0.128, 0.0488, 0.4001], ["Ta", "16f", 0.0806, 0.0565, 0.8742], ["O", "16f", 0.0397, 0.4019, 0.0099], ["O", "16f", 0.0393, 0.4375, 0.7452], ["O", "16f", 0.0546, 0.3869, 0.4437], ["O", "16f", 0.187, 0.4616, 0.2295]], "relaxed_in": "r²SCAN", "starting_structure": "a calculated one from the Materials Project"}, "ground_state": {"method": "r²SCAN", "program": "dft", "energy_above_hull_meV_per_atom": 25, "magnetic_order": "none"}, "notes_on_the_results": {"notes": ["A separate calculation of its harmonic spectrum, by frozen waves, found no imaginary mode at its own wavevectors.", "The remaining notes are on the crystal's structure and ground state.", "Learned potentials relaxed some other structures of this formula and put them higher, and DFT didn't calculate them, so one may still be lower."]}, "run_times": {"this_property": ["r²SCAN relaxation in a fixed cell, 5 runs (52 atoms, 4×4×4 k-mesh): from 38 s (3 steps) to 65 s (6 steps) on 16 vCPUs (AMD EPYC), summing to 4.0 min.", "r²SCAN DFPT Γ-point phonons with their ground state, 3 runs (52 atoms, 3×3×3 k-mesh): 3.8 to 4.6 min each on 16 vCPUs (Intel Xeon), summing to 13 min.", "Together these used 4.5 vCPU-hours."]}}